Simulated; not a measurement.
{"series": "Loss of X from YX2 as a radical, in the gas", "what_changes": "the ligand X", "about": "These values are gathered from the members' own records, and the series may have further members that aren't given here. A pair of members is compared in the methods that have both. The methods disagree on it if two put it in opposite orders, each by more than any stated margin, and it's otherwise too close to tell if one is within that margin. Signs are counted likewise. A percentage is null where the mean size is within the margin. Agreement between methods doesn't show that they're right.", "quantities": [{"quantity": "the reaction's enthalpy at 298 K, in kJ/mol", "methods_and_checks": ["Single points, in Gaussian bases, on PBE0-D3(BJ) structures, with shared vibrational and spin–orbit terms. CCSD(T) is in a triple-zeta basis, with MP2's correction to quadruple zeta. A member may never have been made. The check that follows covers only the members that are marked as within it. On 30 measured transition metals' bond enthalpies (nearly all to F, Cl or methyl, and none of them to Zr or Hf), ωB97M-V is off by a mean of 18 kJ/mol (4.8%), and passes the marks that were set beforehand."], "members": [{"member": "YF2 (X = F)", "ωB97M-V": 603.8, "PBE0-D3(BJ)": 619.1, "r²SCAN-D4": 637.4, "ωB97M(2)": 607.1, "CCSD(T)": 594.7}, {"member": "YCl2 (X = Cl)", "ωB97M-V": 474.3, "PBE0-D3(BJ)": 493.7, "r²SCAN-D4": 501.2, "ωB97M(2)": 477.6, "CCSD(T)": 461.0}, {"member": "YBr2 (X = Br)", "ωB97M-V": 403.7, "PBE0-D3(BJ)": 431.7, "r²SCAN-D4": 438.5, "ωB97M(2)": 418.8, "CCSD(T)": 404.5}, {"member": "YI2 (X = I)", "ωB97M-V": 329.1, "PBE0-D3(BJ)": 358.0, "r²SCAN-D4": 357.8, "ωB97M(2)": 347.9, "CCSD(T)": 333.2}], "agreement": {"margin": 4.0, "all methods": {"on_each_member's_sign": {"agree": 4, "disagree": 0}, "on_each_pair's_order": {"agree": 6, "disagree": 0}}, "PBE0-D3(BJ) against ωB97M-V": {"on_each_member's_sign": {"agree": 4, "disagree": 0}, "on_each_pair's_order": {"agree": 6, "disagree": 0}, "mean_difference": 22.9, "mean_absolute_difference_as_percent_of_the_mean_size": 5.1, "mean_absolute_difference_in_changes_between_members_as_percent_of_their_mean_size": 5.5}, "r²SCAN-D4 against ωB97M-V": {"on_each_member's_sign": {"agree": 4, "disagree": 0}, "on_each_pair's_order": {"agree": 6, "disagree": 0}, "mean_difference": 31.0, "mean_absolute_difference_as_percent_of_the_mean_size": 6.8, "mean_absolute_difference_in_changes_between_members_as_percent_of_their_mean_size": 3.2}, "ωB97M(2) against ωB97M-V": {"on_each_member's_sign": {"agree": 4, "disagree": 0}, "on_each_pair's_order": {"agree": 6, "disagree": 0}, "mean_difference": 10.1, "mean_absolute_difference_as_percent_of_the_mean_size": 2.2, "mean_absolute_difference_in_changes_between_members_as_percent_of_their_mean_size": 6.5}, "CCSD(T) against ωB97M-V": {"on_each_member's_sign": {"agree": 4, "disagree": 0}, "on_each_pair's_order": {"agree": 6, "disagree": 0}, "mean_difference": -4.37, "mean_absolute_difference_as_percent_of_the_mean_size": 1.5, "mean_absolute_difference_in_changes_between_members_as_percent_of_their_mean_size": 6.9}}}, {"quantity": "the length of the bond that breaks, in Å", "methods_and_checks": ["Relaxed in PBE0-D3(BJ), in the DFT code. On 33 measured gas-phase bond lengths, PBE0-D3(BJ) is off by a mean of 0.009 Å (0.5%), and passes the marks that were set beforehand."], "members": [{"member": "YF2 (X = F)", "PBE0-D3(BJ)": 1.958}, {"member": "YCl2 (X = Cl)", "PBE0-D3(BJ)": 2.416}, {"member": "YBr2 (X = Br)", "PBE0-D3(BJ)": 2.569}, {"member": "YI2 (X = I)", "PBE0-D3(BJ)": 2.793}]}]}